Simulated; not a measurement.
{"title": "F₂ breaking the C–C back bond of (*C)₂(*CF)CF, on diamond(100)-(2×1), with one F on each dimer atom", "sort": "cleavage of a back bond", "process": "chemical etching, by neutral molecules or atoms in a vacuum, with no ions, light or solvent", "equation": "(*C)₂(*CF)CF + F₂(g) → (*C)(*CF)CF₂ + *CF", "notation": "A star marks an atom that is bound to the rest of the solid, a dot a dangling bond, and (g) one molecule or atom in the gas.", "surface": "diamond(100)-(2×1), with one F on each dimer atom. It was made from the H-ended face, with F in place of each H.", "molecules": ["F₂, fluorine"], "series": [{"series": "A molecule breaks one of a surface atom's bonds (the proton's relay: none; the surface: diamond(100)-(2×1), with one F on each dimer atom; the site: 1; the bond: to *C (a back bond); the atom's end groups: F; the atom's bonds to the solid: 3)", "what_changes": "the etchant", "here": "F₂"}, {"series": "A molecule breaks one of a surface atom's bonds (the etchant: F₂; the proton's relay: none; the surface: diamond(100)-(2×1), with one F on each dimer atom; the site: 1; the atom's end groups: F; the atom's bonds to the solid: 3; the kind of bond: one to the solid)", "what_changes": "the bond", "here": "to *C (a back bond)"}, {"series": "A molecule breaks one of a surface atom's bonds (the etchant: F₂; the proton's relay: none; the atom's end groups: F; the atom's bonds to the solid: 3; the kind of bond: one to the solid)", "what_changes": "the surface and its site, and where an atom has unlike bonds the one that breaks", "here": "diamond(100)-(2×1), with one F on each dimer atom; site 1; (*C)₂(*CF)CF; bond to *C (a back bond)"}, {"series": "A molecule breaks one of a surface atom's bonds (the etchant: F₂; the proton's relay: none; the surface: diamond(100)-(2×1), with one F on each dimer atom; the site: 1; the atom's end groups at first: F; the kind of bond: one to the solid; the earlier steps' gas: F₂)", "what_changes": "the number of earlier steps on that atom, and where an atom has unlike bonds the one that breaks", "here": "0, (*C)₂(*CF)CF, bond to *C (a back bond)"}], "method": {"slab": "The slab was cut from the bulk crystal, with 8 atomic layers and a back of H-ended dimers. The lowest 3 layers and their H are held. For this record DFT relaxed all but the 64 held atoms of the slab's 160 (C₁₂₈H₁₆F₁₆), in a periodic cell of 10.06 by 10.06 Å at 90° (1.01 nm²) that is 22.5 Å high.", "dft": "Plane-wave PAW DFT, with a cutoff of 570 eV (around which the plane waves fade out), a 2×2 mesh of k-points shifted from Γ by 0.5 and 0.5 of a step, Gaussian smearing of 0.01 eV and a dipole correction. Each gas is one molecule in a box, at the same cutoff. Structures were converged on r²SCAN+rVV10's own forces, to 0.03 eV/Å unless a doubt says otherwise, by our optimiser, in which a learned potential only chooses the next point. Each energy is then a single point with a search for lower electronic states, magnetic ones included. The values in HSE06-D3(BJ), rev-vdW-DF2, RPBE and ωB97M-V are such single points on r²SCAN+rVV10's structures, and not those methods' own minima or saddles. RPBE has no dispersion term, so can put a state that dispersion binds, as it does a large adsorbed molecule, far too high.", "search": "Paths were searched with the potential PET-MAD (PET-MAD-S 1.6, learned from r²SCAN without spin), with D3(BJ) added. From 2 choices of reacting atoms it relaxed 80 poses with the bonds half made, tried to climb from 2 of them to saddles, and drove the bonds from 26 other starts, and found 0 paths. A path, or another reaction altogether, may exist. Beside those counts, a second search from 22 new starts, with another learned potential, offered DFT no further path. Paths that begin after some other reaction were refused. That was so for 5 of the first search's tries, so another reaction may come first. Products with no other broken bond were also sought from every side of the bond. A further try sought open lines along which to lead the etchant to the bond, but none looked promising in PET-MAD, so DFT followed none.", "zero_point_terms": "They are harmonic, from the vibrations of 10 atoms at and around the reacting bonds, with all the others held.", "warnings": "The optimiser's points go through the program's interface for dynamics, which can warn of a trajectory's energy whenever the search jumps to an unrelated structure. A real change of electronic state at a given structure shows against its single point, and is then listed as a doubt."}, "known_errors": ["Where 17 saddles from the same search were set against experiments, mostly for small molecules on silicon and metals, r²SCAN+rVV10's energy from the gas was off by 0.38 eV on average (70% of their mean size), and too low in 16. Against seven measured activation energies of eliminations from silanes, halodisilanes and germanes in the gas, r²SCAN+rVV10 with zero-point terms was off by 0.18 eV on average (8%), and missed our mark on the changes between like reactions (0.28 eV off, or about 100% of their mean size). On those molecules ωB97M-V (7%) and CCSD(T) (5%) met our marks. The highest step of one atom's removal didn't predict the measured activation energies of eight whole etches of Si and SiO₂, and missed our mark. Three of those, all by halogens or their atoms, had a stage for which no path to a stable product was found, and the other five were off by 0.8 eV on average (about 80%).", "In a random 44 steps with a whole barrier, a harder search from another seed moved that by a mean 0.04 eV (3%), and lowered no highest saddle by over 0.05 eV, but in two it found only a barrier 0.3 or 0.5 eV (5 or 48%) higher. Of eight with a partial or stray path, it lowered one by 1.05 eV (75% of those barriers' mean). Of 11 with no barrier, it gave a saddle in one. ", "Energies are electronic ones, extrapolated to no smearing, with no zero-point, thermal or entropy terms and no spin–orbit coupling. They hold for this slab and coverage, and the slab's size wasn't varied for this case."], "doubts": ["In this step both of the molecule's halves form new bonds. A step in which one atom is taken and the rest escapes as a radical wasn't searched, and may be easier.", "Some of these results are doubtful; see the notes after them."], "reacting_bonds": {"mechanism_searched": "The reacting C atom gains F, and the C atom from which it parts gains F.", "where_the_product's_search_began": "directly", "bonds_to_form": ["C113–F161", "C102–F162"], "bonds_to_break": ["F161–F162", "C113–C102"]}, "outcome": "No path for this step was found, so the barrier is unknown. The search ended thus: “The search with the potential found no path.” The product is the lowest that a separate search with the potential found, relaxed by DFT.", "values": [{"quantity": "barrier", "definition": "No path was found.", "eV": null}, {"quantity": "reaction energy, with further reactions", "definition": "The energy of the surface after the step less that of the reactants apart. It's negative where the step releases energy. It isn't that of the equation as written, since other bonds have changed too (in the surface after the step, C98–C113 parted).", "eV": {"r²SCAN+rVV10": 1.79, "HSE06-D3(BJ)": 2.46, "rev-vdW-DF2": 2.48, "RPBE": 3.41, "ωB97M-V": 2.38}, "agreement": "The slab's 4 methods with dispersion agree on the sign, and span 0.69 eV, or 39% of r²SCAN+rVV10's value. RPBE, without dispersion, has the same sign as r²SCAN+rVV10.", "zero_point_term_to_add_eV": {"r²SCAN+rVV10": 0.06}}], "states": {"about": "All of these are r²SCAN+rVV10's, unless a key names another method. An atom's number is its place in the cell, and a bonded neighbour is any atom within about 1.3 times the sum of the covalent radii, which at a saddle can be a mere contact. Energies count from the surface before the step, with any arriving gas far away. Atoms' moments are Hirshfeld's. A slab's gap and edges are those of the whole thin slab at its k-points, surface states and underside included, so they aren't the material's own. Those points omit Γ, so they can overstate even the slab's gap, and serve only to compare states. Where a molecule has no bound empty level, its LUMO is a state of its box. The dipole is the whole cell's, and is positive where its positive end is on top.", "in_order": [{"state": "the surface before the step", "is": "a minimum", "lengths_Å": {"C113–C102": 1.54}, "bonded_neighbours_Å": {"C102": "C85 1.53, C117 1.54, C113 1.54, C86 1.56", "C113": "F145 1.35, C102 1.54, C98 1.54, C116 1.62"}, "bader_charges_e": {"C102": -0.01, "C113": 0.66}, "gap_eV": {"r²SCAN+rVV10": 4.16, "HSE06-D3(BJ)": 4.56}, "band_edges_from_the_vacuum_eV": {"r²SCAN+rVV10": {"highest_filled": -8.59, "lowest_empty": -4.43}, "HSE06-D3(BJ)": {"highest_filled": -9.35, "lowest_empty": -4.79}}, "dipole_e_Å": -2.33}, {"state": "the arriving gas", "is": "a molecule of F₂", "lengths_Å": {"F161–F162": 1.4}, "bonded_neighbours_Å": {"F161": "F162 1.40", "F162": "F161 1.40"}, "bader_charges_e": {"F161": 0.0, "F162": 0.0}, "homo_lumo_gap_eV": {"r²SCAN+rVV10": 4.73, "HSE06-D3(BJ)": 7.19}}, {"state": "the surface after the step", "is": "a minimum", "energy_eV": 1.79, "lengths_Å": {"C113–F161": 1.31, "C102–F162": 1.37, "F161–F162": 2.29, "C113–C102": 3.27}, "bonded_neighbours_Å": {"C102": "F162 1.37, C86 1.51, C117 1.53, C85 1.53", "C113": "F161 1.31, F145 1.32, C116 1.61", "F161": "C113 1.31", "F162": "C102 1.37"}, "bader_charges_e": {"C102": 0.54, "C113": 1.35, "F161": -0.66, "F162": -0.65, "sum over the atoms from the gas": -1.31}, "moments_muB": {"cell": 0.0, "C113": 0.6, "C98": -0.55, "F161": 0.11}, "gap_eV": {"r²SCAN+rVV10": 2.16, "HSE06-D3(BJ)": 2.84}, "band_edges_from_the_vacuum_eV": {"r²SCAN+rVV10": {"highest_filled": -6.81, "lowest_empty": -4.65}, "HSE06-D3(BJ)": {"highest_filled": -7.63, "lowest_empty": -4.8}}, "dipole_e_Å": -2.33, "other_bonds_since_the_reactants": "C98–C113 parted"}]}, "structures": {"about": "Positions in Å of the reacting groups and the atoms that hold them, with the vacuum along +z. The minima and saddles are r²SCAN+rVV10's. The slab is periodic in its plane, so two bonded atoms may be printed a cell apart.", "the surface before the step": "C85 8.80 7.59 11.31; C86 8.80 10.07 11.49; C98 6.29 8.75 12.31; C102 8.80 8.75 12.31; C113 7.55 8.37 13.12; C116 7.55 6.75 13.10; C117 10.06 8.37 13.12; F145 7.55 8.81 14.39", "the surface after the step": "C85 8.77 7.61 11.38; C86 8.86 10.09 11.43; C98 6.11 8.77 12.20; C102 8.93 8.84 12.28; C113 7.32 7.29 14.67; C116 7.53 6.45 13.32; C117 10.15 8.42 13.09; F145 6.80 6.53 15.63; F161 8.32 7.92 15.23; F162 7.98 9.01 13.25"}, "notes_on_the_results": {"doubts": ["By the surface after the step, C98–C113 parted too. The equation doesn't show that, and the energies include it."]}, "run_times": ["r²SCAN+rVV10 relaxation, with the learned potential PET-MAD choosing the steps, 9 runs (160 to 162 atoms): 65 to 869 s each on 16 vCPUs (AMD EPYC, AMD EPYC 9755, Intel Xeon).", "r²SCAN+rVV10 single point, with a search for lower electronic states, 14 runs (160 to 162 atoms): 104 to 1,744 s each on 16 vCPUs (AMD EPYC, AMD EPYC 9755, Intel Xeon, Intel Xeon 6975P-C).", "search for the step's paths with the learned potential PET-MAD and D3(BJ), 2 runs (162 atoms): 3,328 to 6,090 s each on 16 vCPUs (AMD EPYC, Intel Xeon).", "starts for a second search with the learned potential PET-MAD and D3(BJ), 2 runs (162 atoms): 422 to 502 s each on 8 vCPUs (AMD EPYC).", "searches for saddles and their ends with a learned potential, and not DFT, 2 runs (162 atoms): 34 to 142 s each on one shared H100.", "search for the lowest product with the learned potential PET-MAD and D3(BJ) (162 atoms): 421 s on 16 vCPUs (AMD EPYC).", "r²SCAN+rVV10 relaxation of a molecule in the DFT code, with the learned potential PET-MAD choosing the steps (2 atoms): 16 s on 8 vCPUs (AMD EPYC).", "r²SCAN+rVV10 single point of a molecule in the DFT code, with a search for lower electronic states (2 atoms): 18 s on 8 vCPUs (AMD EPYC).", "rev-vdW-DF2 single point of a molecule in the DFT code, with a search for lower electronic states (2 atoms): 8 s on 8 vCPUs (AMD EPYC).", "RPBE single point of a molecule in the DFT code, with a search for lower electronic states (2 atoms): 5 s on 8 vCPUs (AMD EPYC).", "HSE06-D3(BJ) single point of a molecule in the DFT code, with a search for lower electronic states (2 atoms): 14 s on 8 vCPUs (AMD EPYC).", "ωB97M-V single point of a molecule in the DFT code, with a search for lower electronic states (2 atoms): 33 s on 8 vCPUs (AMD EPYC).", "rev-vdW-DF2 single point, with a search for lower electronic states, 3 runs (160 to 162 atoms): 97 to 242 s each on 16 vCPUs (Intel Xeon).", "RPBE single point, with a search for lower electronic states, 3 runs (160 to 162 atoms): 75 to 486 s each on 16 vCPUs (AMD EPYC, Intel Xeon).", "HSE06-D3(BJ) single point, with a search for lower electronic states, 2 runs (160 atoms): 20 to 21 s each on one H100.", "ωB97M-V single point, with a search for lower electronic states, 3 runs (160 to 162 atoms): 46 to 62 s each on one H100.", "HSE06-D3(BJ) single point, with a search for lower electronic states (162 atoms): 1,110 s on 16 vCPUs (Intel Xeon).", "r²SCAN+rVV10 force constants by finite differences in the DFT code, 5 runs (160 to 162 atoms): 904 to 5,132 s each on 16 vCPUs (AMD EPYC 9755, Intel Xeon, Intel Xeon 6975P-C).", "r²SCAN+rVV10 force constants by finite differences in the DFT code (2 atoms): 20 s on 8 vCPUs (AMD EPYC).", "single points on a second search's paths with the learned potential PET-MAD and D3(BJ) (162 atoms): 51 s on 4 vCPUs (AMD EPYC).", "r²SCAN+rVV10 search for saddles and their ends in the DFT code, with the learned potential PET-MAD choosing the steps, 2 runs (162 atoms): 9,152 to 48,699 s each on 16 vCPUs (AMD EPYC, Intel Xeon).", "rev-vdW-DF2 single points on 2 structures in the DFT code, with a search for lower electronic states (162 atoms): 277 s on 16 vCPUs (AMD EPYC 9755).", "RPBE single points on 2 structures in the DFT code, with a search for lower electronic states (162 atoms): 212 s on 16 vCPUs (Intel Xeon 6975P-C).", "HSE06-D3(BJ) single points on 2 structures in the DFT code, with a search for lower electronic states (162 atoms): 53 s on one H100.", "ωB97M-V single points on 2 structures in the DFT code, with a search for lower electronic states (162 atoms): 118 s on one H100.", "search for open lines to the bond with the learned potential PET-MAD and D3(BJ) (162 atoms): 1,208 s on 16 vCPUs (AMD EPYC).", "search for an intact product with the learned potential PET-MAD and D3(BJ) (162 atoms): 868 s on 16 vCPUs (AMD EPYC)."]}